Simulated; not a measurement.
{"material": "Mg5In2", "space_group": "Ibam (72)", "method": "Plane-wave PAW DFT in our DFT code, on a perfect, fully ordered crystal, which may really be disordered, or stable only at another pressure or temperature. The main method, r²SCAN, relaxed it at 0 K within its space group, and searched its primitive cell for a lower electronic or magnetic state. Its Fermi surface is in r²SCAN, PBEsol, LAK (the meta-GGA of Lebeda, Aschebrock and Kümmel), HSE06 and r²SCAN with spin–orbit coupling, all from that structure and any moments, with no further search. Spin–orbit coupling is left out unless it's named. The interpolated bands were cut into sheets at a row of energies, for a thermal mean at 295 K, and Chambers's formula was summed over the electrons' semiclassical orbits on them, without magnetic breakdown. Except in any section on phonons, the scattering isn't calculated. Every state is assumed to have either the same mean free path λ or the same relaxation time, whose size then cancels from the weak-field Hall coefficient. In r²SCAN, PBEsol, LAK, HSE06 and r²SCAN with spin–orbit coupling the sheets are the program's coarser ones, since the run with the usual ones failed. The Hall tensors for assumed scattering in r²SCAN, PBEsol, LAK, HSE06 and r²SCAN with spin–orbit coupling, at 295 K, and any bands' parts of them, come instead from further runs, in which our own code summed the weak-field limit of Chambers's formula over the sheets' triangles, with no orbits. Those sheets were cut at the usual accuracy, though in PBEsol, LAK and r²SCAN with spin–orbit coupling without the program's optional refinement.", "definitions": "The Hall tensor R is that of E = (R B) × J, and is negative for electrons. Its mean is a third of its trace. The Hall density is 1/|eR|, from that mean, and counts the carriers only for a single round pocket. ρλ is the resistivity times an equal path, and its mean is that of the mean conductivity. The Hall mobility is the size of the mean R over the mean resistivity, so in an anisotropic metal it mixes directions. It's left out where the anisotropy is extreme, or puts it above the mobility for every choice of axes. The ballistic conductance is per area of the named plane. x lies along a, y in the plane of a and b, and z at right angles to both.", "tests": "Our tests, as shares of a Hall tensor's largest component (or of 0.5e-10 m³/C, if that is more), for assumed scattering: in the main method, finer meshes and sheets moved about 4,000 metals' tensors at 0 K by a median 0.3%, about one in 100 by over 10%, and the worst by 56%. Our own sum over the triangles stands in for the orbits where the usual sheets failed, where ρλ differs over tenfold between directions, or where the tensors at 0 and 295 K lie very far apart. In PBEsol, VASP with BoltzTraP2 repeated 131 cells of up to 8 atoms within a median 2.5% for equal paths and 5% for equal times, though a tenth were over about 20% off, and the worst 73%. The finer settings moved the mean transverse magnetoresistance at 100 T nm by a median 0.3% of itself and up to 20%, where it's over 0.001%. HSE06's k-mesh is twice as coarse as the others', and neither it nor the phonons' meshes were tested.", "lab_check": "Our Hall coefficients missed their lab check, which was fixed beforehand for equal paths. In 15 nonmagnetic compounds at room temperature, two of them silicides and none an aluminide, the main method's differed from the measured ones by a median 59%, with one sign wrong, and 5 of 14 elements' signs were wrong too. For equal times the compounds' differed by 57%, with no sign wrong. With the phonons' own scattering they differed by 39%, with no sign wrong, in the 14 that gave a value. Most of the measurements are of films or were read off figures, and three doubtful ones were left out. Other studies of three of our worst misses, which we looked for only afterwards, differ from those used by up to tenfold and lie nearer to ours, so these figures may overstate our errors up to twofold.", "series": ["The In–Mg system: Hall coefficients", "Crystals in Ibam with 2+4+4 Mg and 4 X in the primitive cell: Hall coefficients"], "doubts": ["Some of these results are doubtful; see the notes after them."], "with_the_phonons'_scattering": "Its phonons weren't calculated, so its stability is unchecked too.", "Hall_coefficient_at_295_K_for_assumed_scattering_1e-10_m3_C": {"r²SCAN": {"equal_mean_free_paths": {"field along a": -1.42, "field along b": -0.554, "field along c": 0.94, "mean": -0.345}, "equal_relaxation_times": {"field along a": -1.32, "field along b": -1.66, "field along c": 0.223, "mean": -0.921}}, "PBEsol": {"equal_mean_free_paths": {"field along a": -1.54, "field along b": -0.386, "field along c": 0.194, "mean": -0.576}, "equal_relaxation_times": {"field along a": -1.39, "field along b": -1.51, "field along c": -0.547, "mean": -1.15}}, "LAK": {"equal_mean_free_paths": {"field along a": -1.24, "field along b": -0.442, "field along c": 1.04, "mean": -0.213}, "equal_relaxation_times": {"field along a": -0.935, "field along b": -1.55, "field along c": 0.249, "mean": -0.746}}, "HSE06": {"equal_mean_free_paths": {"field along a": -1.84, "field along b": -0.74, "field along c": 0.025, "mean": -0.85}, "equal_relaxation_times": {"field along a": -1.63, "field along b": -2.05, "field along c": -0.378, "mean": -1.35}}, "r²SCAN with spin–orbit coupling": {"equal_mean_free_paths": {"field along a": -1.91, "field along b": -1.34, "field along c": 0.367, "mean": -0.959}, "equal_relaxation_times": {"field along a": -1.74, "field along b": -2.16, "field along c": -0.137, "mean": -1.35}}}, "its_mean_for_equal_paths": {"sign": "All 5 methods with a value have it negative, though they share that assumption.", "range_across_methods_1e-10_m3_C": 0.746, "as_percent_of_their_mean_size": 130.0}, "from_that_mean": {"r²SCAN": {"sign": "as of electrons", "Hall_density_1e22_per_cm3": 18.1, "Hall_density_per_atom": 4.14, "Hall_mobility_for_each_nm_of_path_cm2_V_s": 0.219}, "PBEsol": {"sign": "as of electrons", "Hall_density_1e22_per_cm3": 10.8, "Hall_density_per_atom": 2.48, "Hall_mobility_for_each_nm_of_path_cm2_V_s": 0.392}, "LAK": {"sign": "as of electrons", "Hall_density_1e22_per_cm3": 29.4, "Hall_density_per_atom": 6.71, "Hall_mobility_for_each_nm_of_path_cm2_V_s": 0.141}, "HSE06": {"sign": "as of electrons", "Hall_density_1e22_per_cm3": 7.34, "Hall_density_per_atom": 1.68, "Hall_mobility_for_each_nm_of_path_cm2_V_s": 0.534}, "r²SCAN with spin–orbit coupling": {"sign": "as of electrons", "Hall_density_1e22_per_cm3": 6.5, "Hall_density_per_atom": 1.49, "Hall_mobility_for_each_nm_of_path_cm2_V_s": 0.596}}, "by_band_in_r²SCAN_for_equal_paths": {"about": "The bands near the Fermi level, upwards in energy, but for those with next to no part. Two that a screw axis sticks together on a face of the zone count as one.", "bands": [{"percent_of_the_conductivity": 0.1, "part_of_the_mean_Hall_coefficient_1e-10_m3_C": 0.083}, {"percent_of_the_conductivity": 7.4, "part_of_the_mean_Hall_coefficient_1e-10_m3_C": 2.45}, {"percent_of_the_conductivity": 46.4, "part_of_the_mean_Hall_coefficient_1e-10_m3_C": 0.834}, {"percent_of_the_conductivity": 32.2, "part_of_the_mean_Hall_coefficient_1e-10_m3_C": -1.98}, {"percent_of_the_conductivity": 9.4, "part_of_the_mean_Hall_coefficient_1e-10_m3_C": -0.958}, {"percent_of_the_conductivity": 4.2, "part_of_the_mean_Hall_coefficient_1e-10_m3_C": -0.578}, {"percent_of_the_conductivity": 0.4, "part_of_the_mean_Hall_coefficient_1e-10_m3_C": -0.199}]}, "magnetoresistance": {"about": "The rise of the resistivity in a field, in % and to no finer than 0.001, for equal paths. It depends only on the field times the path. A mean is over fields and currents along x, y and z. These values have no lab check.", "transverse_mean": {"r²SCAN": {"100 T nm": 4.7, "1000 T nm": 80.0}, "PBEsol": {"100 T nm": 5.4, "1000 T nm": 87.0}, "LAK": {"100 T nm": 5.1, "1000 T nm": 84.0}, "HSE06": {"100 T nm": 4.6, "1000 T nm": 78.0}, "r²SCAN with spin–orbit coupling": {"100 T nm": 4.3, "1000 T nm": 77.0}}, "longitudinal_mean": {"r²SCAN": {"100 T nm": 2.4, "1000 T nm": 28.0}, "PBEsol": {"100 T nm": 2.9, "1000 T nm": 31.0}, "LAK": {"100 T nm": 2.6, "1000 T nm": 30.0}, "HSE06": {"100 T nm": 2.4, "1000 T nm": 27.0}, "r²SCAN with spin–orbit coupling": {"100 T nm": 2.0, "1000 T nm": 26.0}}, "in_r²SCAN_at_100_T_nm": {"field along x": {"current along x": 2.6, "current along y": 4.6, "current along z": 5.6}, "field along y": {"current along x": 5.0, "current along y": 2.1, "current along z": 4.9}, "field along z": {"current along x": 4.5, "current along y": 3.8, "current along z": 2.5}}}, "Fermi_surface": {"r²SCAN": {"rho_lambda_1e-16_ohm_m2": {"along a": 16.1, "along b": 14.4, "along c": 17.0, "mean": 15.8}, "mean_speed_1e5_m_s": 8.91, "ballistic_conductance_1e15_S_m2": {"(001)": 0.45, "(100)": 0.451, "(010)": 0.491, "(110)": 0.474, "(101)": 0.468, "(011)": 0.456, "(111)": 0.47}}, "PBEsol": {"rho_lambda_1e-16_ohm_m2": {"along a": 15.0, "along b": 13.3, "along c": 16.1, "mean": 14.7}, "mean_speed_1e5_m_s": 8.76, "ballistic_conductance_1e15_S_m2": {"(001)": 0.477, "(100)": 0.489, "(010)": 0.534, "(110)": 0.508, "(101)": 0.498, "(011)": 0.485, "(111)": 0.5}}, "LAK": {"rho_lambda_1e-16_ohm_m2": {"along a": 15.3, "along b": 14.0, "along c": 16.2, "mean": 15.1}, "mean_speed_1e5_m_s": 9.32, "ballistic_conductance_1e15_S_m2": {"(001)": 0.471, "(100)": 0.475, "(010)": 0.509, "(110)": 0.495, "(101)": 0.491, "(011)": 0.476, "(111)": 0.492}}, "HSE06": {"rho_lambda_1e-16_ohm_m2": {"along a": 16.2, "along b": 14.1, "along c": 17.9, "mean": 15.9}, "mean_speed_1e5_m_s": 9.61, "ballistic_conductance_1e15_S_m2": {"(001)": 0.434, "(100)": 0.45, "(010)": 0.498, "(110)": 0.471, "(101)": 0.457, "(011)": 0.444, "(111)": 0.46}}, "r²SCAN with spin–orbit coupling": {"rho_lambda_1e-16_ohm_m2": {"along a": 16.4, "along b": 14.6, "along c": 17.6, "mean": 16.1}, "mean_speed_1e5_m_s": 8.78, "ballistic_conductance_1e15_S_m2": {"(001)": 0.433, "(100)": 0.439, "(010)": 0.481, "(110)": 0.464, "(101)": 0.457, "(011)": 0.441, "(111)": 0.459}}}, "at_0_K": {"Hall_coefficient_1e-10_m3_C": {"r²SCAN": {"equal_mean_free_paths": {"field along a": -1.42, "field along b": -0.858, "field along c": 0.803, "mean": -0.491}, "equal_relaxation_times": {"field along a": -1.56, "field along b": -1.94, "field along c": 0.027, "mean": -1.16}}}, "largest_change_of_a_component_with_finer_meshes_and_sheets_in_r²SCAN": {"equal_mean_free_paths": {"1e-10_m3_C": 0.009, "percent_of_the_largest_component": 0.6}, "equal_relaxation_times": {"1e-10_m3_C": 0.005, "percent_of_the_largest_component": 0.3}}}, "copper_calculated_likewise": {"Hall_coefficient_at_295_K_1e-10_m3_C": {"with_the_phonons'_scattering": {"r²SCAN": -0.399, "PBEsol": -0.389, "RPBE": -0.477}, "equal_mean_free_paths": {"r²SCAN": -0.357, "PBEsol": -0.358, "LAK": -0.35, "HSE06": -0.375}, "equal_relaxation_times": {"r²SCAN": -0.452, "PBEsol": -0.453, "LAK": -0.444, "HSE06": -0.472}}, "transverse_magnetoresistance_at_100_T_nm_percent": {"r²SCAN": 0.027, "PBEsol": 0.027, "LAK": 0.027, "HSE06": 0.028}}, "structure_in_r²SCAN": {"conventional_cell": {"lengths_A": [7.3096, 14.0829, 6.2196], "angles_deg": [90.0, 90.0, 90.0]}, "primitive_vectors_A": [[-3.6548, 7.0414, 3.1098], [3.6548, -7.0414, 3.1098], [3.6548, 7.0414, -3.1098]], "fractional_sites": [["Mg", 0.25, 0.25, 0.0], ["Mg", 0.75, 0.75, 0.0], ["Mg", 0.4826, 0.25, 0.2326], ["Mg", 0.0174, 0.25, 0.7674], ["Mg", 0.5174, 0.75, 0.7674], ["Mg", 0.9826, 0.75, 0.2326], ["Mg", 0.4116, 0.1642, 0.5757], ["Mg", 0.5884, 0.8358, 0.4243], ["Mg", 0.9116, 0.3358, 0.2474], ["Mg", 0.0884, 0.6642, 0.7526], ["In", 0.6219, 0.2324, 0.8543], ["In", 0.3781, 0.7676, 0.1457], ["In", 0.1219, 0.2676, 0.3895], ["In", 0.8781, 0.7324, 0.6105]]}, "notes_on_the_results": {"doubts": ["In r²SCAN its bands' parts of the mean Hall coefficient for equal paths nearly cancel, so unequal scattering could change even its sign."]}, "run_times": ["r²SCAN relaxation of the crystal, with a search for lower electronic states, in our DFT code (14 atoms): 1,721 s on 32 vCPUs (Intel Xeon).", "r²SCAN Fermi sheets at 295 K, with their orbits in a magnetic field, in our DFT code, in which at least one calculation stopped for want of memory: 119 s on 16 vCPUs (Intel Xeon).", "r²SCAN Fermi sheets at 295 K, with their orbits in a magnetic field, in our DFT code (14 atoms): 165 s on 16 vCPUs (AMD EPYC).", "r²SCAN Fermi sheets at 0 K, with their orbits in a magnetic field, in our DFT code, 2 runs (14 atoms): 60 to 210 s each on 16 vCPUs (AMD EPYC, Intel Xeon).", "PBEsol Fermi sheets at 295 K, with their orbits in a magnetic field, in our DFT code, in which at least one calculation stopped for want of memory: 63 s on 16 vCPUs (AMD EPYC).", "PBEsol Fermi sheets at 295 K, with their orbits in a magnetic field, in our DFT code (14 atoms): 150 s on 16 vCPUs (AMD EPYC).", "LAK Fermi sheets at 295 K, with their orbits in a magnetic field, in our DFT code, in which at least one calculation stopped for want of memory: 84 s on 16 vCPUs (AMD EPYC).", "LAK Fermi sheets at 295 K, with their orbits in a magnetic field, in our DFT code (14 atoms): 216 s on 16 vCPUs (Intel Xeon).", "HSE06 Fermi sheets at 295 K, with their orbits in a magnetic field, in our DFT code, in which at least one calculation stopped for want of memory: 318 s on 16 vCPUs (Intel Xeon).", "HSE06 Fermi sheets at 295 K, with their orbits in a magnetic field, in our DFT code (14 atoms): 218 s on 16 vCPUs (Intel Xeon).", "r²SCAN with spin–orbit coupling Fermi sheets at 295 K, with their orbits in a magnetic field, in our DFT code, in which at least one calculation stopped for want of memory: 464 s on 16 vCPUs (Intel Xeon).", "r²SCAN with spin–orbit coupling Fermi sheets at 295 K, with their orbits in a magnetic field, in our DFT code (14 atoms): 489 s on 16 vCPUs (Intel Xeon).", "r²SCAN Fermi sheets at 295 K, for the sum over their triangles, in our DFT code (14 atoms): 1,801 s on 16 vCPUs (Intel Xeon).", "PBEsol Fermi sheets at 295 K, for the sum over their triangles, in our DFT code, in which at least one calculation stopped for want of memory: 53 s on 16 vCPUs (AMD EPYC).", "PBEsol Fermi sheets at 295 K, for the sum over their triangles, in our DFT code (14 atoms): 50 s on 32 vCPUs (AMD EPYC).", "LAK Fermi sheets at 295 K, for the sum over their triangles, in our DFT code, in which at least one calculation stopped for want of memory: 67 s on 16 vCPUs (AMD EPYC).", "LAK Fermi sheets at 295 K, for the sum over their triangles, in our DFT code (14 atoms): 48 s on 32 vCPUs (AMD EPYC).", "HSE06 Fermi sheets at 295 K, for the sum over their triangles, in our DFT code, 2 runs (14 atoms): 377 to 1,763 s each on 16 vCPUs (AMD EPYC, Intel Xeon).", "r²SCAN with spin–orbit coupling Fermi sheets at 295 K, for the sum over their triangles, in our DFT code, in which at least one calculation stopped for want of memory: 324 s on 16 vCPUs (Intel Xeon).", "r²SCAN with spin–orbit coupling Fermi sheets at 295 K, for the sum over their triangles, in our DFT code (14 atoms): 306 s on 32 vCPUs (AMD EPYC)."]}